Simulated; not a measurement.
{"formula": "SrO", "space_group": "P6_3/mmc", "property": "orbital make-up of the electronic states", "method": {"name": "r²SCAN, with Löwdin's projections of the states", "program": "our DFT code", "known_error": "In our tests on 61 crystals, our DFT code and VASP agreed within 0.05 eV on a centre and 1 point on a share nine times in ten, but another choice of orbitals often changes a share by 10 to 60% of itself, and typically moves a centre by 0.1 eV, or by 0.3 for an early metal's d and 0.7 for a metal's p."}, "notes": ["Our DFT code projects the states on free atoms' orbitals, made orthogonal by Löwdin's method, and our own script averages over energy, so counts and shares are approximate.", "A shell's centre is the mean energy of the middle 80% of its filled states, over all its element's atoms, and its marks are the means around their 10% and 90% points. Its count includes its share of the bonds, so a formally empty shell has one too.", "What a shell has below the lowest energy that is counted, as in the 2s bands of N, O and F, is left out, so its count can be short.", "Energies are from the valence-band top, and states are counted down to −12 eV. A shell may have gaps between its marks, so its centre is a mean and needn't be a level. Weight in a distant band can pull a mark far out, and the centre too.", "The shares of the highest filled and the lowest empty state are means over any states that are degenerate with them. Those within 0.3 eV can differ, since a flatter band nearby can outweigh that state.", "The rest of the states lies in shells that aren't named, such as most elements' outer s, or in no orbital, as between the atoms. Most metals' empty p shells aren't projected on, so their neighbours' counts and shares take in part of that weight.", "The empty d shell of Sr is projected on for the shares, and not for the counts.", "The d shell of Sr is wide enough to take in part of the neighbours' states, so its weight in the filled states can be too high.", "The remaining notes are on the crystal's structure and ground state.", "The gap in r²SCAN is typically 20 to 30% too narrow, by our tests."], "values": {"filled_shells": {"O 2p": {"electrons_per_atom": 5.4, "centre_eV": -1.2, "lower_mark_eV": -2.0, "upper_mark_eV": -0.6}}, "shares_within_0.3_eV_of_the_valence_band_top_percent": {"O 2p": 94, "Sr 4d": 3, "the rest": 3}, "shares_within_0.3_eV_of_the_conduction_band_bottom_percent": {"Sr 4d": 89, "O 2p": 1, "the rest": 10}, "shares_of_the_highest_filled_state_percent": {"O 2p": 97, "the rest": 3}, "shares_of_the_lowest_empty_state_percent": {"Sr 4d": 92, "the rest": 8}}, "structure": {"cell": {"a": 3.547, "c": 6.209}, "sites": [["Sr", "2c", "1/3", "2/3", 0.25], ["O", "2a", 0, 0, 0]], "relaxed_in": "r²SCAN", "starting_structure": "a calculated one from the Open Quantum Materials Database"}, "ground_state": {"method": "r²SCAN", "program": "our DFT code", "energy_above_hull_meV_per_atom": 91, "magnetic_order": "none"}, "notes_on_the_results": {"notes": ["The remaining notes are on the crystal's structure and ground state.", "The crystal lies 91 meV per atom above another structure of this formula, a measured one (COD 7200689) in space group Fm-3m."]}, "run_times": {"this_property": ["Our DFT code, r²SCAN single point with density of states, 2 runs (4 atoms, 256 k-points, 2,916-point k-mesh for the density of states): 8 s each on 4 vCPUs (AMD EPYC).", "Of these, the runs added for the analysis of the shells (methods run: r²SCAN) used 32 vCPU-seconds.", "Of these, the runs added for the analysis of the band edges (methods run: r²SCAN) used 32 vCPU-seconds.", "A calculation may also rest on runs that weren't added for it."]}}